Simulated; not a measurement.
{"formula": "RhTaO4", "space_group": "I4_1md", "property": "Seebeck coefficient against doping and temperature", "of": {"carriers": "holes"}, "method": {"name": "Boltzmann equation at a constant relaxation time, on HSE06's bands with spin–orbit coupling, as our own script fitted them to its levels and r²SCAN's", "program": "The DFT code and BoltzTraP2 26.3.1", "known_error": "In our only tests with gaps over 1 eV in r²SCAN, on three oxides and TiCoSb, whose gaps reach 2.2 eV, it fell short of all 14 measured coefficients, typically by a third."}, "notes": ["BoltzTraP2 interpolated the bands from 106 k-points that symmetry leaves distinct, and misses further points near the edges by about 2 meV.", "Each mass is that of one parabolic band with as many holes and the same conductivity or Seebeck coefficient.", "The values without an axis are for grains of all orientations side by side.", "While one sign of carrier conducts, the coefficient depends on how the relaxation time changes with energy, and not on its length. The second set of values has scattering in proportion to the density of states, which in doped crystals missed measurements by more, nearly always falling short, and sometimes had the wrong sign.", "Doping only moves the Fermi level in the static crystal's bands, which is crude at 10²¹ per cm³. Phonon drag and polarons are left out, and whether the crystal can be so doped or so heated isn't calculated.", "The remaining notes are on the crystal's structure and ground state.", "In our tests on compounds of Rh, Ir, Pd, Pt or Au with oxygen or a halogen, the gap in r²SCAN was typically 30 to 50% narrower than HSE06's, which may itself be too wide."], "caution": "Some of these results are doubtful; see the notes after them.", "structure": {"cell": {"a": 6.681, "c": 6.031}, "sites": [["Rh", "4a", 0, 0, 0], ["Ta", "4a", 0, 0, 0.4871], ["O", "8b", 0, 0.1972, 0.7416], ["O", "8b", 0, 0.2016, 0.2599]], "relaxed_in": "r²SCAN", "starting_structure": "a calculated one from the Materials Project"}, "values": {"net_doping_per_cm3": [1e+18, 1e+19, 1e+20, 1e+21], "seebeck_coefficient_microvolt_per_K": {"300 K": [607, 409, 218, 71], "600 K": [699, 500, 305, 128], "900 K": [756, 558, 361, 175]}, "seebeck_coefficient_with_scattering_by_density_of_states_microvolt_per_K": {"300 K": [551, 354, 168, 29], "600 K": [638, 440, 244, 66], "900 K": [692, 494, 296, 108]}, "seebeck_coefficient_by_axis_microvolt_per_K": {"a": {"300 K": [606, 409, 218, 69], "600 K": [697, 498, 303, 125], "900 K": [755, 557, 360, 174]}, "c": {"300 K": [607, 410, 219, 74], "600 K": [702, 504, 309, 134], "900 K": [759, 560, 364, 177]}}, "conductivity_over_relaxation_time_1e18_per_ohm_m_s": {"300 K": [0.017, 0.17, 1.7, 15], "600 K": [0.015, 0.15, 1.4, 12], "900 K": [0.011, 0.11, 1.1, 9.1]}, "conductivity_over_relaxation_time_by_axis_1e18_per_ohm_m_s": {"a": {"300 K": [0.017, 0.17, 1.7, 14], "600 K": [0.014, 0.14, 1.4, 11], "900 K": [0.01, 0.1, 1.0, 8.6]}, "c": {"300 K": [0.018, 0.18, 1.8, 16], "600 K": [0.016, 0.16, 1.5, 13], "900 K": [0.012, 0.12, 1.2, 10]}}, "fermi_level_below_the_valence_band_top_eV": {"300 K": [-0.12, -0.06, 0.01, 0.13], "600 K": [-0.3, -0.18, -0.05, 0.1], "900 K": [-0.51, -0.33, -0.15, 0.05]}, "conductivity_mass_in_electron_masses": {"300 K": [1.6, 1.6, 1.6, 1.9], "600 K": [1.9, 1.9, 2.0, 2.4], "900 K": [2.6, 2.6, 2.7, 3.1]}, "seebeck_mass_in_electron_masses": {"300 K": [2.4, 2.4, 2.4, 2.4], "600 K": [2.5, 2.5, 2.5, 2.5], "900 K": [2.6, 2.6, 2.6, 2.6]}, "highest_power_factor_over_relaxation_time_1e10_W_per_m_K2_s": {"300 K": 9.5, "600 K": 21, "900 K": 28}, "doping_at_that_power_factor_per_cm3": {"300 K": 3e+20, "600 K": 6e+20, "900 K": 1e+21}, "seebeck_coefficient_at_that_power_factor_microvolt_per_K": {"300 K": 137, "600 K": 162, "900 K": 175}, "gap_of_these_bands_eV": 2.72}, "ground_state": {"method": "r²SCAN", "program": "dft", "energy_above_hull_meV_per_atom": 12, "magnetic_order": "none"}, "notes_on_the_results": {"notes": ["The bands are r²SCAN's, corrected by a fit to HSE06's own levels at 40 k-points. Near the edges the fit misses a point that is left out of it by about 4 meV, on average.", "The bands have a gap of 2.72 eV, against a gap of 1.32 eV in r²SCAN with spin–orbit coupling.", "Within 0.3 eV of their top, the valence bands have maxima at a point near k = (0, 0, 0.67) (2 valleys) and at the zone-boundary point k = (0.5, 0.5, 0) (2 valleys, 0.25 eV lower). Here k is in the reciprocal axes of the conventional cell. Valleys with a barrier of under 15 meV between them count as one.", "The highest power factor is sought among the dopings of 10¹⁷ to 10²¹ per cm³ that give the coefficient the carriers' own sign, and leave the Fermi level within 0.5 eV of the gap. At 900 K it is still rising at one of those limits.", "The remaining notes are on the crystal's structure and ground state.", "The crystal lies 12 meV per atom above another structure of this formula, one from our own calculations in space group P-42_1m."]}, "run_times": {"this_property": ["r²SCAN+SOC single point with band energies, 2 runs (12 atoms, 4×4×4 k-mesh): 12 s (bands at 36 k-points) and 22 s (bands at 86 k-points) on 16 vCPUs (AMD EPYC).", "r²SCAN+SOC single point with band energies, 3 runs (12 atoms, 4×4×4 k-mesh): from 17 s (bands at 6 k-points) to 20 s (bands at 5 k-points) on 4 vCPUs (AMD EPYC), summing to 57 s.", "Gaussian-process model of a hybrid's correction to the bands, 3 runs: 1 to 2 s each on 4 vCPUs (AMD EPYC), summing to 5 s.", "HSE06+SOC single point with band energies, 2 runs (12 atoms, 3×3×3 k-mesh, light settings): 85 s (bands at 19 k-points) and 93 s (bands at 15 k-points) on 16 vCPUs (AMD EPYC).", "BoltzTraP2, band interpolation and Boltzmann transport (12 atoms, 20 bands, 106 irreducible k-points): 13 s on 4 vCPUs (AMD EPYC).", "BoltzTraP2, band interpolation and search for valleys (12 atoms, 20 bands, 106 irreducible k-points): 4 s on 4 vCPUs (AMD EPYC).", "Together these used 62 vCPU-minutes."]}}